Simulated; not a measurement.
{"molecule": "RuEt(CO)", "what": "The cross section and rate for the ionisation of carbonyl(ethyl)ruthenium by electrons, with its polarisability, in the gas", "formula": "C3H5ORu", "ligands": {"Et": "ethyl", "CO": "carbonyl"}, "about": "Each species is calculated as one molecule in vacuum, in its lowest form found. Molecules are chosen to fill series, and some have never been made.", "note": "RuEt(CO) has 1 further Ru–H contact at a bonding distance (1.97 Å).", "series": ["The ions of Ru(CO)X, in the gas", "The ions of RuEt(CO)ₙ, in the gas"], "method": {"structure": "The lowest form found of the neutral, a doublet, from starts that the learned potential OrbMol-v2 proposed. It was relaxed in ωB97X-D3(BJ), in PySCF.", "cross_section": "The binary-encounter-Bethe (BEB) model of Kim and Rudd (Phys. Rev. A 50, 3954), a formula with no fitted constant, on the binding and kinetic energies of Hartree–Fock orbitals from PySCF 2.15.1. Those are in def2-TZVP. The level with the largest share (98%) of the orbital that ωB97X-D3(BJ)'s ion lacks is moved to ωB97M-V's vertical ionisation energy, as is any that lies above that, and the others keep Hartree–Fock's energies, which are often too deep. The rates depend strongly on those levels, so they're rougher than the peak. It's the total over all the ions that a collision gives, but leaves out excitation followed by autoionisation. Orbitals of like energies are listed together. Atoms beyond Ne have that basis uncontracted, and SBKJC core potentials, after Huo and Kim (Chem. Phys. Lett. 319, 576). Ionisation from those cores is left out.", "on_G₀W₀'s_levels": "The same sum, on ωB97X-D3(BJ)'s orbitals in that basis, with their binding energies from PySCF's G₀W₀ (density-fitted, by analytic continuation), and with no level moved. Each estimates a band of the photoelectron spectrum, without spin–orbit coupling, though beyond about 20 eV a real band often breaks up into satellites. Levels that DFT puts deeper than 40 eV only keep DFT's energies, and are marked so. A level's make-up is Löwdin's, in the free atoms' orbitals. Each spin has levels of its own, which only roughly stand for the ion's multiplets.", "dipole_and_polarisability": "ωB97M-V without its VV10 term, in PySCF, with all electrons in x2c-TZVPPall and diffuse functions. The polarisability is the electronic part alone, from the dipole in small static fields."}, "checks_against_measurements": ["On 1 measured peak cross section of a transition metal's compound, BEB on Hartree–Fock's levels is off by 0.30 Å² (2.0%), but that is too few to judge. BEB on G₀W₀'s levels is off by 9.7%.", "The rates, and the cross sections away from the peak, aren't checked.", "On 23 measured first photoelectron bands of transition metals' compounds (mostly closed shells), G₀W₀ is off by a mean of 0.25 eV (2.6%) and at most 0.7 eV, which passes the limit of 5% that was set beforehand. Their deeper levels aren't checked.", "On 16 measured polarisabilities (of hydrides, halides, three metallocenes and OsO4), ωB97M-V is off by a mean of 0.31 Å³ (3.6%), which passes the limit of 6% that was set beforehand, as do its trends. It had no case like this one, so this counts as unchecked."], "vertical_ionisation_energy_eV": {"ωB97M-V": 7.26, "PBE0-D3(BJ)": 7.27, "r²SCAN-D4": 7.32, "B2GP-PLYP-D3(BJ)": 7.43, "CCSD(T)": 7.34}, "Hartree–Fock_orbitals_[binding_eV,kinetic_eV,electrons]": [[8.8, 57.5, 1], [8.9, 42.2, 1], [9.2, 65.3, 1, "moved to the ionisation energy"], [9.3, 61.2, 1], [9.8, 63.4, 2], [10.0, 37.7, 1], [10.1, 62.8, 1], [10.7, 56.0, 1], [13.6, 29.1, 2], [14.4, 32.5, 2], [15.8, 37.4, 2], [16.3, 50.4, 3], [16.6, 51.8, 1], [16.8, 24.9, 2], [17.0, 45.5, 2], [20.8, 68.0, 2], [22.5, 33.7, 2], [27.8, 35.4, 2], [39.7, 76.9, 2], [57.1, 59.9, 2], [57.9, 58.8, 1], [59.7, 59.3, 3], [84.9, 37.0, 1], [86.7, 36.9, 1], [306.4, 436.0, 6], [560.7, 794.4, 2]], "BEB_cross_section_Å²": {"8 eV": 0.0608, "10 eV": 0.435, "12 eV": 1.4, "15 eV": 2.87, "20 eV": 5.74, "30 eV": 10.0, "50 eV": 13.6, "70 eV": 14.5, "100 eV": 14.3, "200 eV": 11.6, "500 eV": 6.98, "1000 eV": 4.27}, "its_peak": {"eV": 78, "Å²": 14.5}, "BEB_rate_coefficient_for_Maxwellian_electrons_m³_per_s": {"kT = 2 eV": {"value": 7e-16, "with_the_methods'_highest_and_lowest_ionisation_energies": [6.7e-16, 7e-16]}, "kT = 3 eV": {"value": 4.3e-15, "with_the_methods'_highest_and_lowest_ionisation_energies": [4.2e-15, 4.3e-15]}, "kT = 5 eV": {"value": 2.3e-14, "with_the_methods'_highest_and_lowest_ionisation_energies": [2.3e-14, 2.3e-14]}, "kT = 10 eV": {"value": 1.1e-13, "with_the_methods'_highest_and_lowest_ionisation_energies": [1.1e-13, 1.1e-13]}}, "on_G₀W₀'s_levels": {"G₀W₀_levels_[binding_eV,kinetic_eV,electrons,make-up]": [[7.2, 64.2, 1, "95% Ru 4d"], [7.7, 64.4, 1, "94% Ru 4d"], [7.9, 51.7, 1, "66% Ru 4d"], [7.9, 60.2, 1, "75% Ru 4d"], [8.2, 61.5, 2, "80% Ru 4d"], [8.5, 62.3, 1, "84% Ru 4d"], [9.6, 40.8, 1, "56% C 2p, 29% Ru 4d"], [9.8, 46.1, 1, "46% C 2p, 44% Ru 4d"], [13.0, 29.4, 2, "52% C 2p, 43% H 1s"], [13.6, 36.6, 2, "58% C 2p, 24% H 1s"], [14.3, 48.6, 2, "38% C 2p, 30% O 2p"], [14.6, 50.7, 4, "55% O 2p, 33% C 2p"], [15.4, 35.3, 2, "46% C 2p, 23% H 1s"], [15.8, 25.2, 2, "64% C 2p, 29% H 1s"], [17.8, 66.7, 2, "44% O 2p, 24% C 2s"], [20.2, 34.8, 2, "38% C 2s, 35% H 1s"], [24.5, 36.2, 2, "59% C 2s, 29% H 1s"], [33.3, 78.0, 2, "58% O 2s"], [51.0, 60.2, 2, "99% Ru 4p", "DFT's"], [52.0, 59.7, 4, "98% Ru 4p", "DFT's"], [75.1, 37.3, 2, "96% Ru 4s", "DFT's"], [280.4, 435.5, 6, "99% C 1s", "DFT's"], [523.8, 793.7, 2, "100% O 1s", "DFT's"]], "BEB_cross_section_Å²": {"8 eV": 0.107, "10 eV": 1.14, "12 eV": 2.38, "15 eV": 4.24, "20 eV": 7.8, "30 eV": 12.6, "50 eV": 16.4, "70 eV": 17.2, "100 eV": 16.7, "200 eV": 13.4, "500 eV": 7.98, "1000 eV": 4.86}, "its_peak": {"eV": 73, "Å²": 17.2}, "BEB_rate_coefficient_for_Maxwellian_electrons_m³_per_s": {"kT = 2 eV": 1.3e-15, "kT = 3 eV": 6.9e-15, "kT = 5 eV": 3.3e-14, "kT = 10 eV": 1.4e-13}, "agreement": "Its first level, at 7.21 eV, is 1% below ωB97M-V's vertical ionisation energy without its spin–orbit shift. Its peak is 18% above that on Hartree–Fock's levels, and its rate at kT = 3 eV is 60% above theirs."}, "in_ωB97M-V": {"dipole_moment_D": 3.65, "mean_polarisability_Å³": 11.9}, "atoms_in_ωB97X-D3(BJ)_Å": "Ru 0.000 0.000 0.000; C 1.468 1.391 -1.263; C -0.035 1.401 -1.433; H 1.889 2.326 -0.894; H 2.022 1.057 -2.140; H 1.808 0.637 -0.459; H -0.508 2.347 -1.169; H -0.375 1.073 -2.416; C -1.785 -0.343 0.158; O -2.927 -0.496 0.191", "run_times": ["ωB97X-D3(BJ) relaxations of a neutral species, with its vibrations, and its single points in four functionals and with spin–orbit coupling, and its ions at that structure, its Hartree–Fock orbitals and its dipole in small fields, in PySCF (10 atoms): 1,900 s on 4 vCPUs (AMD EPYC).", "ωB97X-D3(BJ) single points of a neutral and its cation, with the neutral's Hartree–Fock orbitals and G0W0 levels, in PySCF (10 atoms): 97 s on 4 vCPUs (Intel Xeon)."]}